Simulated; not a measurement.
{"formula": "BaHo2NiO5", "space_group": "Immm", "property": "Bader charges", "method": {"name": "r²SCAN+U (U = 2.4 eV on Ni), with Bader's analysis of the density", "program": "our DFT code", "known_error": "In our tests on ten compounds of lanthanides with 4f in the core, our DFT code's charge on the lanthanide was 0.03 to 0.08 e higher than VASP's, and no other element's differed by more."}, "notes": ["Sites are numbered by element in the order of the structure's list, and are given only where an element's atoms differ by 0.05 e or more.", "A Bader charge is not an oxidation state: in a salt it's usually smaller, and in an alloy it also counts how the atoms share the space.", "Our own script averages the atoms' charges, and gives any maximum of the density on a bond between two like atoms of a non-metal or metalloid to those atoms.", "The remaining notes are on the crystal's structure and ground state.", "Ho is calculated as trivalent, with its 4f electrons held in the core, so their moment and levels are left out. Its PAW file is pslibrary's, regenerated with an added f projector that was set by agreement with VASP.", "In our tests on oxides of divalent Mn or Ni, the gap in r²SCAN with a U was mostly too narrow, by up to 1.8 eV.", "r²SCAN+U can choose the wrong magnetic order, or give one to a crystal that really has none."], "structure": {"cell": {"a": 3.756, "b": 5.73, "c": 11.287}, "sites": [["Ba", "2a", 0, 0, 0], ["Ho", "4j", 0.5, 0, 0.297], ["Ni", "2c", 0.5, 0.5, 0], ["O", "2d", 0.5, 0, 0.5], ["O", "8l", 0, 0.2398, 0.3497]], "relaxed_in": "r²SCAN+U (U = 2.4 eV on Ni)", "starting_structure": "a measured one from the Crystallography Open Database"}, "values": {"mean_charges_e": {"Ba": 1.55, "Ho": 2.14, "Ni": 1.25, "O": -1.41}, "charges_of_unlike_sites_e": {"O1": -1.37, "O2": -1.42}, "mean_basin_volumes_Å3": {"Ba": 22.8, "Ho": 12.9, "Ni": 8.4, "O": 12.9}}, "ground_state": {"method": "r²SCAN+U", "program": "our DFT code", "energy_above_hull_meV_per_atom": 9, "magnetic_order_without_4f_moments": "antiferromagnetic"}, "run_times": {"this_property": ["Our DFT code, r²SCAN+U single point with Bader charges (18 atoms, 200 k-points, spin-polarised): 30 s on 16 vCPUs (AMD EPYC)."]}}